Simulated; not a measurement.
{"formula": "LiBaClF2", "space_group": "Cmcm", "property": "electric field gradients and quadrupole couplings", "method": {"name": "r²SCAN", "program": "dft", "known_error": "In our tests on 74 crystals, 83 quadrupole couplings of various elements lay typically 10% from the measured ones, and within 25% four times in five, though small ones can be far off."}, "notes": ["The gradients are for atoms at rest. Vzz is the tensor's principal value of largest size. A coupling is the size of eQVzz/h, for the isotope's tabulated quadrupole moment Q (Stone, IAEA, INDC(NDS)-0833, 2021).", "The remaining notes are on the crystal's structure and ground state.", "The gap of a halide in r²SCAN is typically 25 to 35% too narrow, by our tests."], "caution": "Some of these results are doubtful; see the notes after them.", "structure": {"cell": {"a": 4.122, "b": 11.507, "c": 7.577}, "sites": [["Li", "4a", 0, 0, 0], ["Ba", "4c", 0, 0.2744, 0.25], ["Cl", "4c", 0, 0.5503, 0.25], ["F", "8f", 0, 0.1554, 0.5535]], "relaxed_in": "r²SCAN", "starting_structure": "a calculated one from the Alexandria database"}, "values": {"sites": {"Li": {"Vzz_1e21_V_per_m2": -0.39, "asymmetry": 0.1, "isotope": "7Li", "quadrupole_coupling_size_MHz": 0.378, "highest_NQR_line_MHz": 0.189}, "Ba": {"Vzz_1e21_V_per_m2": 7.37, "asymmetry": 0.29, "isotope": "137Ba", "quadrupole_coupling_size_MHz": 42.1, "highest_NQR_line_MHz": 21.3}, "Cl": {"Vzz_1e21_V_per_m2": -1.54, "asymmetry": 0.84, "Vzz_axis": "along c", "isotope": "35Cl", "quadrupole_coupling_size_MHz": 3.04, "highest_NQR_line_MHz": 1.69}, "F": {"Vzz_1e21_V_per_m2": 0.92, "asymmetry": 0.25}}}, "ground_state": {"method": "r²SCAN", "program": "dft", "energy_above_hull_meV_per_atom": 62, "magnetic_order": "none"}, "notes_on_the_results": {"notes": ["By Löwdin's projections, Cl's p orbital along the axis of Vzz holds 1.89 electrons, and the two across it 1.84 each on average. These counts move charge from anions to cations, so they compare only between sites with like neighbours, and to about 0.03 electron. In our tests an imbalance of under 0.2 electron followed the gradient poorly.", "Where the asymmetry is near 1, Vzz's sign and axis say little."]}, "run_times": {"this_property": ["r²SCAN single point with electric field gradients (10 atoms, 240 k-points): 13 s on 4 vCPUs (Intel Xeon).", "r²SCAN single point (10 atoms, 240 k-points): 29 s on 4 vCPUs (Intel Xeon).", "Together these used 2.8 vCPU-minutes."]}}